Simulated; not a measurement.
{"formula": "CoTeSe2", "space_group": "C2/m", "property": "orbital make-up of the electronic states", "method": {"name": "r²SCAN, with Löwdin's projections of the states", "program": "our DFT code", "known_error": "In our tests on 61 crystals, our DFT code and VASP agreed within 0.05 eV on a centre and 1 point on a share nine times in ten, but another choice of orbitals often changes a share by 10 to 60% of itself, and typically moves a centre by 0.1 eV, or by 0.3 for an early metal's d and 0.7 for a metal's p."}, "notes": ["Our DFT code projects the states on free atoms' orbitals, made orthogonal by Löwdin's method, and our own script averages over energy, so counts and shares are approximate.", "A shell's centre is the mean energy of the middle 80% of its filled states, over all its element's atoms, and its marks are the means around their 10% and 90% points. Its count includes its share of the bonds, so a formally empty shell has one too.", "Energies are from the Fermi level, and states are counted down to −12 eV, or −17 for Te 5s, Te 5p and Se 4p. A shell may have gaps between its marks, so its centre is a mean and needn't be a level. Weight in a distant band can pull a mark far out, and the centre too.", "Densities of states are of both spins, and are converged to about 5%, except beside narrow peaks and in dips. Those at the Fermi level are averaged over about 0.1 eV, so beside a steep edge they take in its tail.", "The rest of the states lies in shells that aren't named, such as most elements' outer s, or in no orbital, as between the atoms. Most metals' empty p shells aren't projected on, so their neighbours' counts and shares take in part of that weight.", "These states are calculated without spin–orbit coupling, which would split Se 4p and Te 5p."], "values": {"filled_shells": {"Co 3d": {"electrons_per_atom": 7.8, "centre_eV": -2.1, "lower_mark_eV": -4.2, "upper_mark_eV": -1.0}, "Te 5s": {"electrons_per_atom": 2.0, "centre_eV": -11.19, "lower_mark_eV": -13.4, "upper_mark_eV": -6.5}, "Te 5p": {"electrons_per_atom": 3.9, "centre_eV": -2.94, "lower_mark_eV": -6.7, "upper_mark_eV": -0.5}, "Se 4p": {"electrons_per_atom": 4.4, "centre_eV": -4.03, "lower_mark_eV": -6.5, "upper_mark_eV": -1.3}}, "states_at_the_fermi_level_per_eV_per_atom": 0.39, "mean_states_per_eV_per_atom_in_ranges_from_the_fermi_level": {"−1.5 to 0 eV": 0.78, "−0.3 to 0 eV": 0.33, "0 to 0.3 eV": 0.5, "0 to 1.5 eV": 0.62}, "shares_at_the_fermi_level_percent": {"Te 5p": 62, "Co 3d": 19, "Se 4p": 13, "Te 5s": 1, "the rest": 4}, "states_at_the_fermi_level_per_eV_per_atom_of_its_element": {"Co 3d": 0.3, "Te 5s": 0.023, "Te 5p": 0.97, "Se 4p": 0.098}}, "structure": {"cell": {"a": 6.164, "b": 3.584, "c": 8.247, "beta": 105.13}, "sites": [["Co", "2a", 0, 0, 0], ["Te", "2d", 0, 0.5, 0.5], ["Se", "4i", 0.3863, 0, 0.1505]], "relaxed_in": "r²SCAN", "starting_structure": "a calculated one from the Alexandria database"}, "ground_state": {"method": "r²SCAN", "program": "our DFT code", "energy_above_hull_meV_per_atom": 100, "magnetic_order": "none"}, "notes_on_the_results": {"notes": ["Within 1.5 eV of the Fermi level the density of states, per eV and atom and averaged over about 0.1 eV, is highest (2.05) at the lower end of that range. Within 1.5 eV of the Fermi level it is lowest (0.29) at −0.40 eV."]}, "run_times": {"this_property": ["Our DFT code, r²SCAN single point with density of states (4 atoms, 12×12×12 k-mesh, 22×22×22 k-mesh for the density of states): 67 s on 16 vCPUs (Intel Xeon)."]}}